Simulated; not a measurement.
{"formula": "Ca5In2Sn", "space_group": "I4/mcm", "property": "plasma frequency and Fermi velocity", "method": {"name": "r²SCAN", "program": "The DFT code and BoltzTraP2 26.3.1", "known_error": "In our tests on 28 metals, its plasma frequencies missed the measured ones by 13% in the median and were mostly too high, most of all in the magnets Fe and FeSn, at 1.7 and 2.6 times the measured."}, "notes": ["BoltzTraP2 interpolated the bands from 301 irreducible k-points. The sums over the Fermi surface are at 300 K, without spin–orbit coupling. The plasma frequency is Drude's, unscreened. All electrons are taken to have one mean free path λ, which isn't calculated. Correlations that make electrons heavier are left out."], "structure": {"cell": {"a": 8.369, "c": 14.826}, "sites": [["Ca", "4c", 0, 0, 0], ["Ca", "16l", 0.1763, 0.6763, 0.1431], ["In", "8h", 0.3802, 0.8802, 0], ["Sn", "4a", 0, 0, 0.25]], "relaxed_in": "r²SCAN", "starting_structure": "a calculated one from the Alexandria database"}, "values": {"plasma_frequency_eV": 2.14, "rms_fermi_velocity_1e5_m_per_s": 3.09, "resistivity_times_mean_free_path_1e-16_ohm_m2": 37.3, "lowest_plasma_frequency_eV": 1.96, "highest_plasma_frequency_eV": 2.46, "resistivity_times_mean_free_path_along_best_axis_1e-16_ohm_m2": 29.6, "resistivity_times_mean_free_path_along_worst_axis_1e-16_ohm_m2": 42.9}, "ground_state": {"method": "r²SCAN", "program": "dft", "energy_above_hull_meV_per_atom": 55, "magnetic_order": "none"}, "notes_on_the_results": {"notes": ["The plasma frequency is 1.96 eV in the ab plane and 2.46 along c, with a root mean square of 2.14. On their own k-mesh, these sums have 0.60 states per eV and atom at the Fermi level.", "The resistivity times λ is 42.9 × 10⁻¹⁶ Ω m² in the ab plane and 29.6 along c, with a harmonic mean of 37.3."]}, "run_times": {"this_property": ["r²SCAN single point with band energies, 7 runs (16 atoms, 5×5×5 k-mesh): from 12 s (bands at 50 k-points) to 48 s (bands at 320 k-points) on 16 vCPUs, summing to 3.3 min.", "BoltzTraP2, band interpolation and Boltzmann transport, 4 runs (16 atoms, 8 bands): from 3 s (50 irreducible k-points) to 4 s (301 irreducible k-points) on 4 vCPUs (AMD EPYC), summing to 14 s.", "Together these used 53 vCPU-minutes."]}}